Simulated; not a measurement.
{"formula": "Bi2MoO6", "space_group": "Cmce", "property": "band gap under pressure", "method": {"name": "r²SCAN, from cells of slightly less and more volume with the shape and atoms relaxed, at 0 K", "program": "dft", "known_error": "In our tests of r²SCAN on nine mostly stiff crystals without moments, the gap's dE/d ln V was on average 1.0 eV from the measured one and its dE/dP 7 meV per GPa, though a soft crystal's error per GPa can be many times that."}, "notes": ["The remaining notes are on the crystal's structure and ground state.", "A real form can lie above another if it is made at high pressure or temperature. DFT can also misrank two forms, as r²SCAN puts rutile above anatase, and hcp Co above bcc.", "The ground state's two gaps alone don't show whether spin–orbit coupling has inverted the bands."], "caution": "Some of these results are doubtful; see the notes after them.", "values": {"gap_slope_with_pressure_meV_per_GPa": -30.7, "gap_slope_with_log_volume_eV": 3.21, "least_direct_gap_slope_with_log_volume_eV": null, "hydrostatic_bulk_modulus_GPa": 104}, "structure": {"cell": {"a": 5.374, "b": 16.633, "c": 5.387}, "sites": [["Bi", "8f", 0, 0.1726, 0.4769], ["Mo", "4a", 0, 0, 0], ["O", "8e", 0.25, 0.2499, 0.25], ["O", "8e", 0.25, 0.4813, 0.25], ["O", "8f", 0, 0.1099, 0.0767]], "relaxed_in": "r²SCAN", "starting_structure": "a calculated one from the Materials Project"}, "ground_state": {"method": "r²SCAN", "program": "dft", "energy_above_hull_meV_per_atom": 59, "band_gap_eV": 0.45, "band_gap_with_spin_orbit_eV": 0.48, "magnetic_order": "none"}, "notes_on_the_results": {"notes": ["With 2% less and more volume (steps of 0.02 in ln V), and the shape and atoms relaxed, the pressure changes by +2.20 and −1.97 GPa, which is a bulk modulus of 104 GPa. Each 1% of volume changes a by 0.23%, b by 0.68% and c by 0.09%.", "The r²SCAN gap changes by −65 meV when squeezed and by +63 meV when stretched, so dE/d ln V is 3.21 eV and dE/dP is −30.7 meV per GPa.", "The least direct gap changes by −42 meV when squeezed and by −26 meV when stretched. Those make no single slope. The squeezed side alone gives a dE/d ln V of 2.11 eV and the stretched side −1.30, and neither counts as a result.", "Its elastic constants didn't settle whether the structure is mechanically stable, and these results are for it with its symmetry kept.", "Spin–orbit coupling may invert the bands, and these values, which leave it out, could then be far off.", "The remaining notes are on the crystal's structure and ground state.", "The crystal lies 59 meV per atom above another structure of this formula, a measured one (COD 9011351) in space group Pca2_1.", "In r²SCAN, a gap as narrow as this crystal's is often half the real one, or less."]}, "run_times": {"this_property": ["r²SCAN relaxation in a fixed cell, 6 runs (18 atoms, 200 k-points): from 9 s (2 steps) to 60 s (5 steps) on 16 vCPUs, summing to 3.9 min.", "r²SCAN single point with band energies, 3 runs (18 atoms, 120 k-points, bands at 35 k-points): 4 to 11 s each on 16 vCPUs, summing to 25 s.", "Together these used 69 vCPU-minutes."]}}